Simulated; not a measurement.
{"formula": "Na3Si17", "space_group": "Fd-3m", "property": "sound speeds, the Debye temperature, and rough estimates of the thermal conductivity", "method": {"name": "Christoffel's equation for sound, starting from the crystal as relaxed in rVV10", "program": "VASP 6.6.1", "run_in": "rVV10", "by_quantity": ["Debye temperature, longitudinal speed of sound, transverse speed of sound: rVV10, from the elastic constants"], "in_general": "The elastic constants, from strained cells in the ground state's own method, give the speeds and the Debye temperature. Cahill's model gives the conductivity of a glass, and Slack's formula a rough one for the crystal, with no scattering calculated and the anharmonicity guessed from Poisson's ratio. In our test on 51 measured crystals, with r²SCAN's elastic constants, Slack's was typically off by a factor of 2.6, either way. The ground state's own program gives the stresses. Our own scripts fit the elastic constants to them, and apply the published formulas."}, "caution": "Some of these results are doubtful; see the notes after them.", "structure": {"origin_choice": 2, "cell": {"a": 14.855}, "sites": [["Na", "8a", 0.125, 0.125, 0.125], ["Na", "16d", 0.5, 0.5, 0.5], ["Si", "8b", 0.375, 0.375, 0.375], ["Si", "32e", 0.2821, 0.2821, 0.2821], ["Si", "96g", 0.0674, 0.0674, 0.8712]], "relaxed_in": "rVV10", "starting_structure": "a measured one from the Crystallography Open Database"}, "values": {"longitudinal_sound_speed_of_a_polycrystal_in_km/s": 7.67, "shear_sound_speed_of_a_polycrystal_in_km/s": 4.49, "Debye_mean_of_the_sound_speeds_in_km/s": 4.98, "highest_sound_speed_in_any_direction_in_km/s": 7.68, "lowest_sound_speed_in_any_direction_in_km/s": 4.47, "acoustic_impedance_of_a_polycrystal_in_MRayl": 17.0, "Debye_temperature_from_the_elastic_constants_in_K": 542, "least_lattice_thermal_conductivity_at_300_K_by_Cahill's_model_in_W/(m_K)": 1.02, "lattice_thermal_conductivity_at_300_K_by_Slack's_formula_in_W/(m_K)": null}, "notes_on_the_results": {"notes": ["Sound, from the elastic constants by VASP's rVV10: in a polycrystal 7.67 km/s lengthwise and 4.49 in shear, from a bulk modulus of 70.8 GPa, a shear modulus of 44.6 GPa and a density of 2.21 g/cm³. Its acoustic impedance is 17.0 MRayl.", "The three waves' speeds in km/s are 7.65, 4.50 and 4.50 along a. Over all directions they range from 4.47 to 7.68.", "Debye temperature: 542 K, from a mean speed of 4.98 km/s, which is over the single crystal's directions and weights the slowest waves most.", "Cahill's model gives 1.02 W/(m K) at 300 K for the conductivity that its lattice would have as a glass, which is roughly the least that it could have.", "In rVV10 it is a metal, whose electrons carry and scatter heat, so Slack's estimate is left out.", "A strain moves atoms by up to 0.13 Å, so a constant may depend on the strain's size."]}, "run_times": {"this_calculation": ["The learned potential PET-OMat, finite-difference Hessian to precondition DFT's relaxation, 3 runs (40 atoms): 11 to 14 s each on 4 vCPUs (AMD EPYC), summing to 38 s.", "VASP, rVV10 relaxation in a fixed cell for the elastic constants, 3 runs (40 atoms, 6×6×6 k-mesh): from 6.2 min (2 steps) to 47 min (7 steps) on 32 vCPUs, summing to 1.7 h.", "VASP, rVV10 single point for the elastic constants (40 atoms, 6×6×6 k-mesh): 3.5 min on 32 vCPUs (AMD EPYC).", "Together these used 55 vCPU-hours."]}}